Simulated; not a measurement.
{"material": "monolayer MoSe₂ on Mo(111)", "family": "contacts to monolayer semiconductors", "design": {"channel": "MoSe2", "contact": "Mo", "face": "(111)"}, "system": "monolayer MoSe₂ on Mo(111)", "channel": "MoSe₂", "contact": "Mo", "contact_structure": "bcc", "contact_face": "(111)", "method": "One unstrained sheet on a slab of the contact, relaxed in r²SCAN+rVV10 by our DFT code, with 0.1 eV of Gaussian smearing, from a structure that the learned potential PET-MAD had chosen and relaxed. The free sheet's HSE06 band edges, with spin–orbit shifts from r²SCAN in VASP, are placed by the electrostatic potential at the sheet's innermost atoms. The values are the cells' weighted mean.", "check_against_measurements": {"summary": "Against published spectra of 18 monolayers on clean conductors (such as those of Bruix et al.), hole barriers were 0.20 eV off (root mean square, and 0.64 at worst), and the change from one channel to another 0.13 eV off, while three monolayer transistors' electron barriers (Xing et al. and Liu et al.) were 0.16 to 0.63 eV under the calculated ones. The change from one contact to another is much less sure: in those spectra it was 0.23 eV off, no better than predicting no change (0.20), and in devices, mostly of thicker flakes that were calculated as one sheet, it was 0.34 eV off against 0.42, a gain that rests on one laboratory's series, with only 5 of 14 large calculated changes measured at half their size or more. One more measured contact gave no result, as its relaxation didn't settle. A later comparison, with one spectrum each of MoSSe, WSSe, PtTe₂, phosphorene, arsenene and PbI₂ (such as that of Sakano et al.), was worse: their hole barriers were 0.38 eV off (0.73 for phosphorene), and a change of channel 0.41 eV, against 0.73 for predicting none. Beyond those, only the dichalcogenides of Mo and W, PtSe₂, InSe and GaSe were compared. The other properties, the metallic compounds and most of the other contacts weren't.", "properties": {"electron barrier": {"bar": "missed, with an error of 0.23 eV in a change of contact in spectra, against 0.20 for predicting no change, though it met the bar in devices and, over all the spectra, for a change of channel", "least_change_taken_as_resolved": "0.45 eV"}, "hole barrier": {"bar": "missed, with an error of 0.23 eV in a change of contact in spectra, against 0.20 for predicting no change, though it met the bar in devices and, over all the spectra, for a change of channel", "least_change_taken_as_resolved": "0.45 eV"}}, "failed": {"a barrier's change between two contacts, against spectra": "an error in a change of 0.23 eV, against a bar of 0.40 and 0.20 for predicting no change, though it beat that against devices"}}, "limits": "This is an ideal, clean and static contact to an undoped sheet, unlike a metal that is evaporated straight onto one. The free sheet's edges are moved rigidly, which leaves out the contact's screening of the gap and the mixing of their states. Barriers read from transistors can be far lower. Only pure Fe, Co and Ni have spin, and no charge density wave is looked for, though a contact's free top layer can relax into one. The sheet can shift one thin slab's work function by up to about 0.3 eV.", "caution": "Some of these results are doubtful; see the notes after them.", "definitions": "The electron barrier is the sheet's conduction edge less the Fermi level, and the hole barrier the Fermi level less its valence edge. The spacing is between the two facing planes of atoms. The work of separation parts the two without letting either relax.", "free_sheet": {"structure": "2H", "lattice_A": [3.304, 3.304], "ionisation_energy_eV": 5.622, "electron_affinity_eV": 3.817}, "values": {"electron_barrier_eV": 0.756, "hole_barrier_eV": 1.049, "work_function_of_slab_underside_eV": 4.025, "vacuum_level_change_on_adding_sheet_eV": 0.489, "rigid_work_of_separation_J_per_m2": 1.681, "spacing_between_outer_planes_A": 2.071}, "cells": [{"contact_thickness": "9 planes", "contact_strains": [-0.017, -0.017], "area_A2": 66.16, "weight": 0.5, "values": {"electron_barrier_eV": 0.778, "hole_barrier_eV": 1.027, "work_function_of_slab_underside_eV": 3.961, "vacuum_level_change_on_adding_sheet_eV": 0.572, "rigid_work_of_separation_J_per_m2": 1.743, "spacing_between_outer_planes_A": 2.055}, "largest_force_eV_per_A": 0.014, "structure_from_learned_potential": {"cell_A": [[-1.652, 8.583, 0.0], [-6.607, -5.722, 0.0], [0.0, 0.0, 26.487]], "symbols": ["Mo", "Se", "Se", "Mo", "Se", "Se", "Mo", "Se", "Se", "Mo", "Se", "Se", "Mo", "Se", "Se", "Mo", "Se", "Se", "Mo", "Se", "Se", "Mo", "Mo", "Mo", "Mo", "Mo", "Mo", "Mo", "Mo", "Mo", "Mo", "Mo", "Mo", "Mo", "Mo", "Mo", "Mo", "Mo", "Mo", "Mo", "Mo", "Mo", "Mo", "Mo", "Mo", "Mo", "Mo", "Mo", "Mo", "Mo", "Mo", "Mo", "Mo", "Mo", "Mo", "Mo", "Mo"], "positions_A": [[-9.048, 1.386, 17.837], [-9.099, 3.321, 19.479], [-9.12, 3.344, 16.248], [-10.744, 4.349, 17.835], [-10.702, 6.229, 19.465], [-10.859, 6.183, 15.932], [-7.454, 4.321, 17.84], [-7.512, 6.216, 19.471], [-7.384, 6.106, 15.943], [-9.101, 7.142, 17.744], [-9.095, 8.984, 19.468], [-9.058, 9.152, 15.941], [-4.117, 4.268, 17.838], [-4.155, 6.192, 19.476], [-4.124, 6.204, 16.253], [-5.862, 7.116, 17.838], [-5.792, 9.058, 19.476], [-5.803, 9.03, 16.254], [-7.484, 9.987, 17.841], [-7.451, 11.913, 19.487], [-7.452, 11.912, 16.199], [-0.832, 4.29, 14.22], [-4.121, 1.455, 13.942], [0.024, -0.02, 13.939], [-3.327, -2.866, 13.935], [-6.596, 0.913, 13.242], [-3.274, 3.843, 13.241], [-5.819, -3.325, 13.242], [-2.477, -0.475, 13.209], [-5.781, 3.338, 12.344], [-2.478, 6.199, 12.344], [-4.956, -0.954, 12.344], [-1.652, 1.907, 12.344], [-3.304, -2.861, 11.388], [0.0, 0.0, 11.388], [-4.13, 1.43, 11.388], [-0.826, 4.292, 11.388], [-2.478, -0.477, 10.465], [-5.781, -3.338, 10.465], [-3.304, 3.815, 10.465], [-6.607, 0.954, 10.465], [-1.652, 1.907, 9.526], [-4.956, -0.954, 9.526], [-2.478, 6.199, 9.526], [-5.781, 3.338, 9.526], [-0.826, 4.292, 8.524], [-4.13, 1.43, 8.524], [0.0, 0.0, 8.524], [-3.304, -2.861, 8.524], [-6.607, 0.954, 7.728], [-3.304, 3.815, 7.728], [-5.781, -3.338, 7.728], [-2.478, -0.477, 7.728], [-5.781, 3.338, 7.0], [-2.478, 6.199, 7.0], [-4.956, -0.954, 7.0], [-1.652, 1.907, 7.0]]}, "structure_after_dft": {"cell_A": [[-1.652, 8.583, 0.0], [-6.607, -5.722, 0.0], [0.0, 0.0, 26.487]], "symbols": ["Mo", "Se", "Se", "Mo", "Se", "Se", "Mo", "Se", "Se", "Mo", "Se", "Se", "Mo", "Se", "Se", "Mo", "Se", "Se", "Mo", "Se", "Se", "Mo", "Mo", "Mo", "Mo", "Mo", "Mo", "Mo", "Mo", "Mo", "Mo", "Mo", "Mo", "Mo", "Mo", "Mo", "Mo", "Mo", "Mo", "Mo", "Mo", "Mo", "Mo", "Mo", "Mo", "Mo", "Mo", "Mo", "Mo", "Mo", "Mo", "Mo", "Mo", "Mo", "Mo", "Mo", "Mo"], "positions_A": [[-9.012, 1.382, 17.825], [-9.102, 3.333, 19.466], [-9.124, 3.357, 16.251], [-10.742, 4.384, 17.824], [-10.705, 6.252, 19.47], [-10.886, 6.194, 15.912], [-7.419, 4.319, 17.84], [-7.507, 6.205, 19.471], [-7.364, 6.077, 15.914], [-9.092, 7.152, 17.77], [-9.065, 8.999, 19.471], [-9.024, 9.187, 15.912], [-4.124, 4.258, 17.84], [-4.136, 6.209, 19.466], [-4.103, 6.217, 16.253], [-5.871, 7.108, 17.825], [-5.78, 9.054, 19.466], [-5.791, 9.022, 16.253], [-7.476, 10.018, 17.84], [-7.44, 11.921, 19.513], [-7.441, 11.92, 16.152], [-0.828, 4.292, 14.233], [-4.11, 1.459, 13.973], [0.017, -0.03, 13.973], [-3.339, -2.86, 13.972], [-6.596, 0.922, 13.246], [-3.282, 3.841, 13.246], [-5.815, -3.332, 13.247], [-2.478, -0.477, 13.203], [-5.781, 3.338, 12.33], [-2.478, 6.199, 12.33], [-4.956, -0.954, 12.33], [-1.652, 1.907, 12.33], [-3.304, -2.861, 11.409], [0.0, 0.0, 11.409], [-4.13, 1.43, 11.409], [-0.826, 4.292, 11.409], [-2.478, -0.477, 10.438], [-5.781, -3.338, 10.438], [-3.304, 3.815, 10.438], [-6.607, 0.954, 10.438], [-1.652, 1.907, 9.536], [-4.956, -0.954, 9.536], [-2.478, 6.199, 9.536], [-5.781, 3.338, 9.536], [-0.826, 4.292, 8.511], [-4.13, 1.43, 8.511], [0.0, 0.0, 8.511], [-3.304, -2.861, 8.511], [-6.607, 0.954, 7.775], [-3.304, 3.815, 7.775], [-5.781, -3.338, 7.775], [-2.478, -0.477, 7.775], [-5.781, 3.338, 7.024], [-2.478, 6.199, 7.024], [-4.956, -0.954, 7.024], [-1.652, 1.907, 7.024]]}}, {"contact_thickness": "10 planes", "contact_strains": [-0.017, -0.017], "area_A2": 66.16, "weight": 0.5, "values": {"electron_barrier_eV": 0.733, "hole_barrier_eV": 1.072, "work_function_of_slab_underside_eV": 4.088, "vacuum_level_change_on_adding_sheet_eV": 0.407, "rigid_work_of_separation_J_per_m2": 1.619, "spacing_between_outer_planes_A": 2.088}, "largest_force_eV_per_A": 0.021, "structure_from_learned_potential": {"cell_A": [[-1.652, 8.583, 0.0], [-6.607, -5.722, 0.0], [0.0, 0.0, 27.395]], "symbols": ["Mo", "Se", "Se", "Mo", "Se", "Se", "Mo", "Se", "Se", "Mo", "Se", "Se", "Mo", "Se", "Se", "Mo", "Se", "Se", "Mo", "Se", "Se", "Mo", "Mo", "Mo", "Mo", "Mo", "Mo", "Mo", "Mo", "Mo", "Mo", "Mo", "Mo", "Mo", "Mo", "Mo", "Mo", "Mo", "Mo", "Mo", "Mo", "Mo", "Mo", "Mo", "Mo", "Mo", "Mo", "Mo", "Mo", "Mo", "Mo", "Mo", "Mo", "Mo", "Mo", "Mo", "Mo", "Mo", "Mo", "Mo", "Mo"], "positions_A": [[-6.592, -2.884, 18.748], [-6.63, -0.96, 20.387], [-6.599, -0.946, 17.163], [-8.338, -0.037, 18.748], [-8.268, 1.906, 20.386], [-8.277, 1.876, 17.165], [-4.917, -0.042, 18.748], [-4.967, 1.892, 20.389], [-4.99, 1.915, 17.158], [-6.612, 2.921, 18.746], [-6.572, 4.8, 20.378], [-6.724, 4.753, 16.845], [-1.699, -0.025, 18.75], [-1.667, 1.9, 20.395], [-1.669, 1.899, 17.108], [-3.322, 2.893, 18.749], [-3.38, 4.785, 20.383], [-3.256, 4.68, 16.856], [-4.97, 5.71, 18.658], [-4.963, 7.555, 20.378], [-4.928, 7.718, 16.857], [-0.855, 4.284, 14.842], [-4.102, 1.407, 14.845], [0.009, 0.03, 14.848], [-3.309, -2.862, 15.111], [-6.607, 0.955, 14.116], [-3.34, 3.825, 14.144], [-5.755, -3.309, 14.144], [-2.465, -0.515, 14.144], [-5.781, 3.338, 13.26], [-2.478, 6.199, 13.26], [-4.956, -0.954, 13.26], [-1.652, 1.907, 13.26], [-3.304, -2.861, 12.327], [0.0, 0.0, 12.327], [-4.13, 1.43, 12.327], [-0.826, 4.292, 12.327], [-2.478, -0.477, 11.368], [-5.781, -3.338, 11.368], [-3.304, 3.815, 11.368], [-6.607, 0.954, 11.368], [-1.652, 1.907, 10.448], [-4.956, -0.954, 10.448], [-2.478, 6.199, 10.448], [-5.781, 3.338, 10.448], [-0.826, 4.292, 9.512], [-4.13, 1.43, 9.512], [0.0, 0.0, 9.512], [-3.304, -2.861, 9.512], [-6.607, 0.954, 8.495], [-3.304, 3.815, 8.495], [-5.781, -3.338, 8.495], [-2.478, -0.477, 8.495], [-5.781, 3.338, 7.722], [-2.478, 6.199, 7.722], [-4.956, -0.954, 7.722], [-1.652, 1.907, 7.722], [-3.304, -2.861, 7.0], [0.0, 0.0, 7.0], [-4.13, 1.43, 7.0], [-0.826, 4.292, 7.0]]}, "structure_after_dft": {"cell_A": [[-1.652, 8.583, 0.0], [-6.607, -5.722, 0.0], [0.0, 0.0, 27.395]], "symbols": ["Mo", "Se", "Se", "Mo", "Se", "Se", "Mo", "Se", "Se", "Mo", "Se", "Se", "Mo", "Se", "Se", "Mo", "Se", "Se", "Mo", "Se", "Se", "Mo", "Mo", "Mo", "Mo", "Mo", "Mo", "Mo", "Mo", "Mo", "Mo", "Mo", "Mo", "Mo", "Mo", "Mo", "Mo", "Mo", "Mo", "Mo", "Mo", "Mo", "Mo", "Mo", "Mo", "Mo", "Mo", "Mo", "Mo", "Mo", "Mo", "Mo", "Mo", "Mo", "Mo", "Mo", "Mo", "Mo", "Mo", "Mo", "Mo"], "positions_A": [[-6.595, -2.885, 18.745], [-6.614, -0.947, 20.38], [-6.584, -0.932, 17.146], [-8.333, -0.036, 18.737], [-8.259, 1.904, 20.381], [-8.263, 1.871, 17.145], [-4.896, -0.042, 18.737], [-4.969, 1.903, 20.38], [-4.994, 1.92, 17.145], [-6.611, 2.937, 18.735], [-6.579, 4.815, 20.378], [-6.736, 4.761, 16.851], [-1.688, -0.005, 18.746], [-1.658, 1.907, 20.408], [-1.659, 1.906, 17.062], [-3.3, 2.888, 18.745], [-3.368, 4.775, 20.378], [-3.242, 4.665, 16.853], [-4.962, 5.722, 18.68], [-4.939, 7.575, 20.379], [-4.906, 7.739, 16.852], [-0.862, 4.271, 14.852], [-4.093, 1.411, 14.853], [0.001, 0.04, 14.852], [-3.306, -2.861, 15.123], [-6.607, 0.954, 14.102], [-3.334, 3.832, 14.135], [-5.753, -3.32, 14.135], [-2.477, -0.511, 14.134], [-5.781, 3.338, 13.248], [-2.478, 6.199, 13.248], [-4.956, -0.954, 13.248], [-1.652, 1.907, 13.248], [-3.304, -2.861, 12.306], [0.0, 0.0, 12.306], [-4.13, 1.43, 12.306], [-0.826, 4.292, 12.306], [-2.478, -0.477, 11.4], [-5.781, -3.338, 11.4], [-3.304, 3.815, 11.4], [-6.607, 0.954, 11.4], [-1.652, 1.907, 10.434], [-4.956, -0.954, 10.434], [-2.478, 6.199, 10.434], [-5.781, 3.338, 10.434], [-0.826, 4.292, 9.528], [-4.13, 1.43, 9.528], [0.0, 0.0, 9.528], [-3.304, -2.861, 9.528], [-6.607, 0.954, 8.532], [-3.304, 3.815, 8.532], [-5.781, -3.338, 8.532], [-2.478, -0.477, 8.532], [-5.781, 3.338, 7.761], [-2.478, 6.199, 7.761], [-4.956, -0.954, 7.761], [-1.652, 1.907, 7.761], [-3.304, -2.861, 7.023], [0.0, 0.0, 7.023], [-4.13, 1.43, 7.023], [-0.826, 4.292, 7.023]]}}], "notes_on_the_results": {"notes": ["the sheet is chemically bound, by over 1 J/m², so mixed states may lie in its gap, and the barriers only say where the free sheet's edges would lie"]}, "run_times": ["starting structure from the learned potential PET-MAD, 2 runs (57 to 61 atoms): 50 to 52 s each on 16 vCPUs (AMD EPYC).", "r²SCAN+rVV10 relaxation in our DFT code, 2 runs (57 to 61 atoms): 351 to 353 s each on 16 vCPUs (AMD EPYC).", "r²SCAN+rVV10 single point in our DFT code, 2 runs (57 to 61 atoms): 146 to 768 s each on 16 vCPUs (AMD EPYC, Intel Xeon).", "r²SCAN+rVV10 single points on the whole and its two parts in our DFT code, 2 runs (57 to 61 atoms): 129 to 188 s each on 16 vCPUs (AMD EPYC)."]}